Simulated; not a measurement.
{"formula": "YMnCoC2", "space_group": "I-4m2", "property": "relaxed structure and formation energy", "method": {"name": "r²SCAN", "program": "dft", "known_error": "On magnetic metals in our tests, it missed measured formation enthalpies by 0.08 eV per atom and volumes by 2% on average. Its competing phases and elements may have used any of our builds. Put on one zero, their energies agreed within 0.13 meV per atom in nine of ten, but about one magnetic run in fifty ended in another state."}, "notes": ["The hull is built from a list of measured and predicted phases of these elements, in the same method. Most of those were relaxed by a learned potential and then loosely by DFT, which in a few left the potential's cell as it was.", "In our tests the cohesive energies of 22 transition metals missed by 0.4 eV per atom on average, and a compound carries its elements' errors in proportion.", "The states at the Fermi level are averaged over about 0.1 eV.", "Our list of phases has no other structure of this formula, so none was compared.", "r²SCAN puts the magnetic metals Cr, Fe and Co too low in energy beside many of their compounds, so one that has been made can seem unstable, most of all where that element is among its competing phases. In our tests, the formation energies of CoSb, Co₂P, Zr₂Co, HfCo₂, FeGe, FeSi and Cr₃Si lay about 0.1 to 0.2 eV per atom above measured ones, but those of Pt's alloys with Cr or Fe (CrPt₃, FePt, FePt₃ and Fe₃Pt) lay about as far below.", "r²SCAN can give a metal moments that are too large, or that the real one lacks, and can choose the wrong order."], "values": {"formation_energy_eV_per_atom": -0.145, "energy_above_hull_meV_per_atom": 202, "cohesive_energy_eV_per_atom": 5.61, "band_gap_eV": 0.0, "states_at_fermi_level_per_eV_per_atom": 0.45, "unenhanced_sommerfeld_coefficient_mJ_per_K2_per_mol_of_atoms": 1.05, "density_g_per_cm3": 6.59, "volume_Å3_per_atom": 11.43, "magnetic_order": "antiferromagnetic", "kind_of_order_is_decided_in_this_method": true, "net_moment_μB_per_formula_unit": 0.0, "dimensions_of_bonding": 3, "is_polar": false, "nearest_neighbours_Å": {"Co–C": 1.94, "Mn–C": 1.94, "Y–C": 2.87}, "neighbours": {"Y": "8 C at 2.87 Å, 4 Mn at 2.97 Å, 4 Co at 2.97 Å and 4 Y at 3.43 Å [YC₈ cube; 2 more C at 3.33 Å]", "Mn": "4 C at 1.94 Å, 4 Co at 2.43 Å and 4 Y at 2.97 Å [MnC₄ tetrahedron, angles 102 to 125°]", "Co": "4 C at 1.94 Å, 4 Mn at 2.43 Å and 4 Y at 2.97 Å [CoC₄ tetrahedron, angles 102 to 125°]", "C": "2 Mn at 1.94 Å, 2 Co at 1.94 Å and 4 Y at 2.87 Å"}, "shortest_distances_of_other_pairs_Å": {"Mn–Mn": 3.43, "Co–Co": 3.43}, "lowest_mixture_of_other_formulas": [{"formula": "YCoC2", "space_group": "Cc", "share_of_atoms": 0.533, "formation_energy_eV_per_atom": -0.387, "structure_is_by_analogy": true}, {"formula": "YMnC2", "space_group": "Amm2", "share_of_atoms": 0.267, "formation_energy_eV_per_atom": -0.359, "structure_is_by_analogy": true}, {"formula": "Mn2Co", "space_group": "I4/mmm", "share_of_atoms": 0.2, "formation_energy_eV_per_atom": -0.227, "structure_is_from": "our own calculations"}], "energy_above_that_mixture_meV_per_atom": 202}, "structure": {"cell": {"a": 3.431, "c": 9.714}, "sites": [["Y", "2a", 0, 0, 0], ["Mn", "2c", 0, 0.5, 0.25], ["Co", "2d", 0, 0.5, 0.75], ["C", "4e", 0, 0, 0.3426]], "relaxed_in": "r²SCAN", "before_relaxation": {"source": "a guess, made by putting other elements into a known structure and scaling its cell", "space_group": "I-4m2", "cell": {"a": 3.555, "c": 9.169}, "sites": [["Y", "2a", 0, 0, 0], ["Mn", "2c", 0, 0.5, 0.25], ["Co", "2d", 0, 0.5, 0.75], ["C", "4e", 0, 0, 0.3687]]}}, "notes_on_the_results": {"notes": ["DFT reaches this structure both by itself and after a learned potential has taken the relaxation's first steps. No distortion of lower symmetry was looked for, except any that an order of spins or orbitals brings, so the crystal may be unstable against one.", "Through its 8 C, Y shares faces with 4 Y, edges with 4 Y, 4 Mn and 4 Co, and corners with 8 Mn and 8 Co. Through its 4 C, Mn shares edges with 4 Y and 4 Co, and corners with 8 Y and 4 Mn (Mn–C–Mn 125°). Through its 4 C, Co shares edges with 4 Y and 4 Mn, and corners with 8 Y and 4 Co (Co–C–Co 125°).", "The formation energy is relative to hcp Y (ferromagnetic in r²SCAN, unlike the real metal; the moments lower that metal by about 40 meV per Y atom), antiferromagnetic δ-Mn (lower in r²SCAN than its usual form), ferromagnetic fcc Co (lower in r²SCAN than its usual form) and graphite."]}, "run_times": {"relaxation_and_ground_state": ["The learned potential PET-OMat, first guess at the structure, which DFT may not use (5 atoms): 12 s on 4 vCPUs (AMD EPYC).", "r²SCAN single point, 11 runs: from 7 s (5 atoms, 147 k-points, spin-polarised) to 49 s (10 atoms, 400 k-points, spin-polarised, light settings) on 4 vCPUs (AMD EPYC), summing to 4.0 min.", "r²SCAN single point, 6 runs (spin-polarised): from 15 s (10 atoms, 400 k-points, light settings) to 39 s (20 atoms, 256 k-points, light settings) on 16 vCPUs (AMD EPYC), summing to 2.5 min.", "r²SCAN relaxation, 4 runs (5 atoms): from 13 s (800 k-points, 5 steps) to 30 s (800 k-points, spin-polarised, 7 steps) on 4 vCPUs (AMD EPYC), summing to 88 s.", "r²SCAN relaxation, 2 runs (10 atoms, spin-polarised, 8 steps): 26 s (392 k-points) and 31 s (288 k-points) on 16 vCPUs (AMD EPYC).", "r²SCAN single point, 4 runs (spin-polarised): from 38 s (5 atoms, 147 k-points) to 2.0 min (5 atoms, 800 k-points, light settings) on 4 vCPUs (AMD EPYC), summing to 6.4 min.", "r²SCAN single point with band energies (10 atoms, 800 k-points, bands at 196 k-points, spin-polarised): 24 s on 16 vCPUs (AMD EPYC).", "Together these used 1.8 vCPU-hours."]}}